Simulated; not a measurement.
{"formula": "La2O3", "space_group": "P-3m1", "property": "point defect", "of": {"defect": "C on O's site", "site": ["O", "1a", 0, 0, 0]}, "method": {"name": "DD-RSH-CAM supercell at one k-point, with the atoms held where r²SCAN left them after a search in PBEsol, and corrected for its size", "program": "VASP 6.6.1, with our DFT code for the band gap and the permittivities, and pydefect 0.10.1 for the correction", "known_error": "Four deep acceptors' levels were 0.4 to 1.2 eV deeper than measured."}, "notes": ["In our tests on nine oxides of Zn, Cd or main-group metals, DD-RSH-CAM's gap was always wider than the measured one, by 0.7 eV on average. So this gap may be too wide, and levels may lie nearer one edge or both than is given.", "The remaining notes are on the crystal's structure and ground state.", "The gap in r²SCAN is typically 20 to 30% too narrow, by our tests."], "caution": "Some of these results are doubtful; see the notes after them.", "structure": {"cell": {"a": 3.935, "c": 6.126}, "sites": [["La", "2d", "1/3", "2/3", 0.2461], ["O", "1a", 0, 0, 0], ["O", "2d", "1/3", "2/3", 0.6461]], "relaxed_in": "r²SCAN", "starting_structure": "a calculated one from the Materials Project"}, "values": {"host_band_gap_eV": 6.32, "stable_charges": [4, 2, 0, -1, -2], "further_charges_may_be_stable": true, "transition_levels": [{"charges": "+4/+2", "above_valence_band_eV": 3.37, "below_conduction_band_eV": 2.95}, {"charges": "+2/0", "above_valence_band_eV": 3.76, "below_conduction_band_eV": 2.57}, {"charges": "0/-1", "above_valence_band_eV": 3.87, "below_conduction_band_eV": 2.46}, {"charges": "-1/-2", "above_valence_band_eV": 4.46, "below_conduction_band_eV": 1.86}]}, "ground_state": {"method": "r²SCAN", "program": "our DFT code", "energy_above_hull_meV_per_atom": 0, "magnetic_order": "none"}, "notes_on_the_results": {"notes": ["Charges from +4 to −2 were calculated, in a supercell of 60 atoms whose images lie 10.0 Å apart. There, at one mean-value k-point, away from Γ, VASP relaxed 21 defect structures with PBEsol, and then, with r²SCAN, the best at each charge that the defect held. A relaxation stops, often at its first step in the second functional, once it is predicted to gain under 4 meV more in the first or 8 meV in the second, and that gain is counted. One that runs out of steps may have up to 50 meV left. The size correction (after Kumagai and Oba) uses a static permittivity of 26 to 27 by axis. Of two sites it is on the one that is lowest at a charge of −2, by 0.17 eV in PBEsol. Its other charges were started only there, and on another site its levels may differ.", "VASP then ran DD-RSH-CAM on seven of the defect's structures and on the perfect cell, with the atoms held. Those are the states that were stable in r²SCAN or might become so, and the hybrid hasn't tested any other charge. The valence-band top is the perfect cell's highest level, moved by r²SCAN's step from its k-point to the true top, and the gap of 6.3 eV is DD-RSH-CAM's by our DFT code. DD-RSH-CAM's share of exact exchange falls from 100% at short range to 22% at long range, which is the inverse of the crystal's electronic permittivity, and is half way between at 0.3 Å.", "As the Fermi level rises through the gap, the defect's charge goes from +4 to +2, then 0, then −1, then −2. (+4/+2) lies 3.37 eV above the valence-band top and 2.95 eV below the conduction-band bottom. It takes more than one electron at once (negative U), and there the charge +3 lies 0.13 eV higher. (+2/0) lies 3.76 eV above the valence-band top and 2.57 eV below the conduction-band bottom. It takes more than one electron at once (negative U), and there the charge +1 lies 0.16 eV higher. (0/−1) lies 3.87 eV above the valence-band top and 2.46 eV below the conduction-band bottom. (−1/−2) lies 4.46 eV above the valence-band top and 1.86 eV below the conduction-band bottom.", "Counting from the valence-band top, the study from r²SCAN's energies, in HSE06's gap of 5.3 eV, has (+4/+2) at 2.45 eV; (+2/0) at 2.87 eV; (0/−1) at 3.00 eV; (−1/−2) at 3.65 eV. That puts (+4/+2) 2.84 eV, (+2/0) 2.42 eV, (0/−1) 2.29 eV and (−1/−2) 1.64 eV below HSE06's conduction-band bottom.", "At a charge of −2, it has 6 La at 2.68 Å and 6 O at 3.23 Å, where O had 6 La at 2.73 Å and 6 O at 3.14 Å. At a charge of −1, with one unpaired electron and 72% of the atoms' spin on one C, it has 6 La at 2.73 Å and 6 O at 3.19 Å, where O had 6 La at 2.73 Å and 6 O at 3.14 Å. At a charge of 0, with two unpaired electrons and 73% of the atoms' spin on one C, it has 6 La at 2.77 to 2.80 Å and 6 O at 3.12 to 3.18 Å, where O had 6 La at 2.73 Å and 6 O at 3.14 Å. At a charge of +2, with two unpaired electrons and 57% of the atoms' spin on one C, it has 6 O at 1.33 to 3.16 Å and 5 La at 2.79 to 2.90 Å, where O had 6 La at 2.73 Å and 6 O at 3.14 Å, and one O atom has moved 1.9 Å towards the defect's site. At a charge of +4, it has 6 O at 1.31 to 3.34 Å and 3 La at 2.74 to 2.92 Å, where O had 6 La at 2.73 Å and 6 O at 3.14 Å, and lies 0.4 Å off the site, and 2 O atoms have moved 1.7 to 1.8 Å towards the defect's site.", "At a charge of +4, DD-RSH-CAM leaves a force of 1.1 eV/Å, net of any in the perfect cell, on an atom, so that state might gain up to some tenths of an eV by relaxing.", "Much of the conduction-band bottom lies on La, whose 4f levels r²SCAN misplaces, so the defect's levels are less sure than usual.", "No charge more positive than +4 was calculated, though it may reach one, so a level may be missing. Each charge's spin was chosen in PBEsol, at a k-point that splits degenerate levels, so a higher one may be the true one. Only the nearest neighbours are listed, so longer bonds may be left out."]}, "run_times": {"this_property": ["Our DFT code, r²SCAN DFPT permittivity and Born charges with their ground state (5 atoms, 144 k-points): 37 s on 4 vCPUs (Intel Xeon).", "Our DFT code, RPA@r²SCAN dielectric matrix at one q-point with its ground state (5 atoms, 9 k-points, 737 empty bands, 150 eV screening cutoff): 6 s on 4 vCPUs (AMD EPYC).", "Our DFT code, DD-RSH-CAM single point (5 atoms, 75 k-points): 9 s on 16 vCPUs (AMD EPYC).", "Our DFT code, DD-RSH-CAM's screened stand-in single point with band energies (5 atoms, 75 k-points, bands at 5 k-points): 19 s on 16 vCPUs (AMD EPYC).", "Our DFT code, r²SCAN single point (5 atoms, 144 k-points): 3 s on 4 vCPUs (Intel Xeon).", "Our DFT code, HSE06 single point with band energies (5 atoms, 75 k-points, bands at 5 k-points): 24 s on 16 vCPUs (AMD EPYC).", "Our DFT code, r²SCAN single point with band energies (5 atoms, 288 k-points, bands at 4 k-points): 7 s on 4 vCPUs (AMD EPYC).", "Our DFT code, r²SCAN DFPT Γ-point phonons, permittivity and Born charges with their ground state (5 atoms, 144 k-points): 1.7 min on 4 vCPUs (AMD EPYC).", "pydefect, finite-size charge corrections, 29 runs: 2 to 3 s each on 4 vCPUs (AMD EPYC), summing to 65 s.", "Its runs, timed or not, include those on the perfect crystal, and the semilocal search for the defect's structures."]}}